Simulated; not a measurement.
{"formula": "C6H7CdI2NO", "space_group": "P-1", "property": "band gap", "method": {"name": "HSE06, without phonons or spin–orbit coupling, but for the values that name the coupling", "program": "dft", "known_error": "In our tests on 150 semiconductors to which it gave 1 to 4 eV, HSE06 missed the measured gap by 0.3 eV on average, and was up to about 1 eV too narrow in ionic ones."}, "notes": ["The change that spin–orbit coupling makes to the gap is from HSE06 made self-consistent with it.", "In our tests on 16 gaps under 4 eV, HSE06 with the coupling was 0.2 eV narrower than measured on average, and it can be 1 eV narrower in an ionic crystal.", "Coordinates of k are in the reciprocal axes of the conventional cell."], "values": {"band_gap_eV": 3.65, "gap_type": "direct", "valence_top_at": "zone-boundary point k = (0.5, 0, −0.5)", "conduction_bottom_at": "zone-boundary point k = (0.5, 0, −0.5)", "least_direct_gap_eV": 3.65, "band_gap_with_spin_orbit_eV": 3.48, "least_direct_gap_with_spin_orbit_eV": 3.48}, "structure": {"cell": {"a": 6.904, "b": 8.358, "c": 9.89, "alpha": 104.16, "beta": 96.58, "gamma": 102.86}, "sites": [["N", "2i", 0.1543, 0.2837, 0.203], ["H", "2i", 0.1446, 0.1768, 0.3695], ["H", "2i", 0.1655, 0.3989, 0.0408], ["H", "2i", 0.2412, 0.8519, 0.4837], ["H", "2i", 0.2579, 0.4628, 0.5518], ["H", "2i", 0.2824, 0.6933, 0.2077], ["H", "2i", 0.3716, 0.7724, 0.6067], ["H", "2i", 0.4929, 0.8465, 0.4759], ["Cd", "2i", 0.2462, 0.038, 0.9258], ["C", "2i", 0.1781, 0.2969, 0.3428], ["C", "2i", 0.1897, 0.4236, 0.1549], ["C", "2i", 0.24, 0.456, 0.44], ["C", "2i", 0.2535, 0.5837, 0.2494], ["C", "2i", 0.2805, 0.6041, 0.3953], ["C", "2i", 0.3505, 0.7777, 0.4972], ["O", "2i", 0.0929, 0.1287, 0.1111], ["I", "2i", 0.1722, 0.1853, 0.7132], ["I", "2i", 0.3657, 0.7324, 0.9056]], "relaxed_in": "r²SCAN+rVV10", "starting_structure": "a measured one from the Crystallography Open Database"}, "ground_state": {"method": "r²SCAN+rVV10", "program": "dft", "energy_above_hull_meV_per_atom": 239, "band_gap_eV": 2.95, "band_gap_with_spin_orbit_eV": 2.8, "magnetic_order": "none"}, "notes_on_the_results": {"notes": ["The conduction bands are as low at the zone-boundary point k = (0.5, −0.5, 0.5), to within 0.01 eV."]}, "run_times": {"this_property": ["HSE06 single point with band energies (36 atoms, 24 k-points, bands at 6 k-points): 47 s on 32 vCPUs (AMD EPYC).", "HSE06 single point with band energies (36 atoms, 8 k-points, bands at 2 k-points): 48 s on 16 vCPUs (Intel Xeon).", "HSE06+SOC single point with band energies (36 atoms, 8 k-points, bands at 2 k-points): 2.2 min on 32 vCPUs (AMD EPYC).", "Together these used 1.8 vCPU-hours."]}}